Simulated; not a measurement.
{"formula": "Si", "space_group": "Fd-3m", "property": "point defect", "of": {"defect": "interstitial Ar"}, "method": {"name": "DD-RSH-CAM supercell at one k-point, with the atoms relaxed from where r²SCAN left them after a search in PBEsol, and corrected for its size, with r²SCAN's changes of energy in a larger supercell of 128 atoms", "program": "VASP 6.6.1, with our DFT code for the band gap and the permittivities, and pydefect 0.10.1 for the correction", "known_error": "This sort of defect wasn't checked systematically, but donors' levels deeper than 0.1 eV were 0.4 eV from measured ones on average, and anion vacancies' 0.2 eV; those tests had no larger supercell and no relaxation in the hybrid. This method failed a later check on impurities in Si. It missed 2 of 9 measured levels, and we allowed at most a fifth. With each missed one put at a band edge, it was off by 11% of the gap on average, and a guess of mid-gap by 25%. That leaves out 24 more, which it hadn't settled or hadn't been run for."}, "notes": ["Charges from +2 to −2 were calculated, in a supercell of 54 atoms whose images lie 11.5 Å apart. There, at one mean-value k-point, away from Γ, VASP relaxed nine defect structures with PBEsol, and then, with r²SCAN, the best at each charge that the defect held. A relaxation stops, often at its first step in the second functional, once it is predicted to gain under 4 meV more in the first or 8 meV in the second, and that gain is counted. One that runs out of steps may have up to 50 meV left. The size correction (after Kumagai and Oba) uses a static permittivity of 11.7.", "Only its likeliest places were calculated, so a lower one may have been missed. Only the nearest neighbours are listed, so longer bonds may be left out."], "values": {"host_band_gap_eV": 1.08, "stable_charges": [0], "transition_levels": []}, "structure": {"origin_choice": 2, "cell": {"a": 5.444}, "sites": [["Si", "8a", 0.125, 0.125, 0.125]], "relaxed_in": "r²SCAN", "starting_structure": "a measured one from the Crystallography Open Database"}, "ground_state": {"method": "r²SCAN", "program": "our DFT code", "energy_above_hull_meV_per_atom": 0, "magnetic_order": "none"}, "notes_on_the_results": {"notes": ["VASP then relaxed the perfect cell and two of the defect's structures in DD-RSH-CAM, on the same lattice. The perfect cell's atoms hardly moved. The valence-band top is the perfect cell's highest level, moved by r²SCAN's step from its k-point to the true top, and the gap of 1.1 eV is DD-RSH-CAM's by our DFT code. DD-RSH-CAM's share of exact exchange falls from 100% at short range to 8% at long range, which is the inverse of the crystal's electronic permittivity, and is half way between at 0.4 Å.", "With r²SCAN, VASP also relaxed the states that are stable or nearly so in a larger supercell, of 128 atoms whose images lie 15.4 Å apart, and corrected them likewise. That changed their energies by −0.12 eV at 0. DD-RSH-CAM wasn't run in that cell, and its energies at those charges are given the same changes.", "The defect is neutral at every Fermi level, with no level found in the gap. No positive state was found to be stable in the gap. No negative state was found to be stable in the gap.", "Counting from the valence-band top, the study from r²SCAN's energies, in HSE06's gap of 1.1 eV, has no level in the gap.", "At a charge of 0, it has 10 Si at 2.52 to 2.81 Å.", "In DD-RSH-CAM some of the charge is in a band at a charge of −2, so that state is left out.", "The defect's own relaxation in DD-RSH-CAM gained 0.00 eV at 0.", "The functionals r²SCAN, HSE06 and DD-RSH-CAM agree that this defect stays neutral, with no donor or acceptor level. These results aren't independent: each hybrid starts from r²SCAN's structures and spins and tries no other charge, and r²SCAN takes HSE06's band edges.", "Across a series of dopants between the atoms in this crystal, r²SCAN, HSE06 and DD-RSH-CAM mostly agree on the trend of the levels that all three give as values. Among 7 dopants, 17 pairs of those levels have the same charges and lie at least 5% of the gap apart in some functional, and all three put 15 of these pairs in the same order. That leaves out any level that one of them doesn't settle, on which they may agree less. On whether a dopant can turn positive, negative, both or neither anywhere in the gap, they agree for 14 of the 14 whose stable charges all three give.", "The remaining notes are on the crystal's structure and ground state.", "At its size, the gap in r²SCAN is typically 20 to 40% too narrow, by our tests, and can be under half the real one."]}, "run_times": {"this_property": ["Our DFT code, r²SCAN DFPT permittivity and Born charges with their ground state (2 atoms, 7×7×7 k-mesh, 12×12×12 k-mesh for the density and further k-points of its own for the field's response): 10 s on 4 vCPUs (Intel Xeon).", "Our DFT code, RPA@r²SCAN dielectric matrix at one q-point with its ground state (2 atoms, 2×2×2 k-mesh, 362 empty bands, 150 eV screening cutoff): 2 s on 4 vCPUs (Intel Xeon).", "Our DFT code, DD-RSH-CAM single point (2 atoms, 7×7×7 k-mesh): 3 s on 16 vCPUs (Intel Xeon).", "Our DFT code, DD-RSH-CAM's screened stand-in single point with band energies (2 atoms, 7×7×7 k-mesh, bands at 3 k-points): 5 s on 16 vCPUs (Intel Xeon).", "Our DFT code, r²SCAN single point (2 atoms, 6×6×6 k-mesh): 5 s on 4 vCPUs (Intel Xeon).", "Our DFT code, HSE06 single point with band energies (2 atoms, 7×7×7 k-mesh, bands at 3 k-points): 4 s on 16 vCPUs (Intel Xeon).", "Our DFT code, r²SCAN single point with band energies (2 atoms, 432 k-points, bands at 4 k-points): 5 s on 4 vCPUs (Intel Xeon).", "Our DFT code, r²SCAN DFPT Γ-point phonons, permittivity and Born charges with their ground state (2 atoms, 7×7×7 k-mesh, 12×12×12 k-mesh for the density and further k-points of its own for the field's response): 14 s on 4 vCPUs (Intel Xeon).", "pydefect, finite-size charge corrections, 9 runs: 2 to 3 s each on 4 vCPUs (AMD EPYC), summing to 20 s.", "Its runs, timed or not, include those on the perfect crystal, and the semilocal search for the defect's structures."]}}